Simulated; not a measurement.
{"film": "amorphous In–Ga oxide (In:Ga = 1:5)", "defect": "one H in an oxygen vacancy", "series": "Single H atoms in oxygen vacancies in amorphous In–Ga oxide (In:Ga = 1:5), from site to site", "method": "Plane-wave PAW DFT in our DFT code, at the one k-point (¼, ¼, ¼) and at the film's own fixed lattice. r²SCAN found the structures, with the middle of a smooth cutoff at 330 eV in the searches and then at 540 eV. HSE06, DD-PBE0 and HISS are single points at those structures, at 510 eV. DD-PBE0 has 1/ε∞ = 0.298 of exact exchange, by the film's calculated ε∞, and HISS is a double range-separated hybrid. An even number of electrons was relaxed without spin, and then tested for a lower magnetic state in r²SCAN, but in the hybrids only at saddles with a narrow gap. \"HSE06, relaxed\" is no single point, but has each structure converged again in HSE06. At each charge DFT relaxed starting structures about the site, and for a full shell that stayed there a learned potential proposed more. The lowest form at the site was taken, which needn't be the lowest in the cell. Where hops were searched, it then settled, step by step, into any lower minimum that it reaches with its electrons kept, either over less than 0.2 eV or, if that minimum is no hop away, by a way no higher than its lowest hop. Values are for the settled form unless they say otherwise. Only forms with the H on metal were searched, and a hydroxyl beside trapped electrons may lie lower. Further electrons count as the defect's if a metal within 4.2 Å of the H has a good share of them, so their trap may be a new bond beside it. Some starts at −1 moved metals or an O by 1 to 3 Å to make room for one, and how fast such a form arises is unknown. The learned potential followed up only the first round of those starts, and only where that gave a new or lower form. A formation energy has the Fermi level at the conduction edge, counts O from ½O₂ and H from ½H₂ at rest, and has Kumagai and Oba's correction for a charge's images. A level (q/q′) is the Fermi level at which those charges tie. Levels are counted from the same method's conduction edge in the perfect cell, with its atoms at rest, so a negative one is in the gap and a positive one in the band. That edge is at Γ, from a 2×2×2 mesh. Electrons that spread over more than a quarter of the atoms are the band's, and give no value. Atoms' shares and charges, lengths and harmonic wavenumbers are r²SCAN's. A free energy adds the ideal gas and three modes for each atom that comes or goes, and no other change in the film's vibrations or edges. To see whether the glass itself had relaxed, each full shell's form was undone, with any missing O put back in the best of up to 25 holes. A form one hop away wasn't, and may include such a gain. It's the end of one of the lowest few hops, and others may end lower. In, Ga and Zn count as bonded to O within 2.65, 2.35 and 2.5 Å, and to H within 2.45, 2.2 and 2.25. A bond to O is broken or made if it passes that by 0.15 Å on both sides. Coordinates are in Å from the O, the vacant site, the H or the middle of two H.", "film's_making": "The film is modelled by 8 cubic, periodic and stoichiometric cells of 180 atoms, with no surface and no hydrogen of their own. A learned potential cooled each from a melt, at 10 K/ps from 1,900 to 700 K, at no pressure. r²SCAN relaxed the cells to zero pressure, though a cube keeps a shear stress of about 1 GPa, and aged them: it put a vacancy (neutral, and +2) or a proton at each O, or a hydride beside each metal atom, relaxed, undid that and relaxed again, and kept any form that was over 0.04 eV lower with no O–O or metal–metal bond. A wider search can still find lower ones. A sputtered or ALD film isn't made so, and its structure may differ.", "known_errors": "At 34 sites r²SCAN's search was repeated with twice the effort and another seed. Of their 60 forms, 49 kept their energy within 0.05 eV. Seven came out lower, by up to 0.4 eV (about 30% of r²SCAN's gap), and four higher, by up to 0.75. Forms in five compositions were relaxed again in cells eight times as large, in r²SCAN at the lower cutoff and with no new search. Some bare vacancies then gave their electrons to the band, and fell by 0.4 to 1.5 eV (30% of r²SCAN's gap or more), so the small cell can hold forms that a film wouldn't. They were all three neutral ones whose filled level lay within 0.3 eV of the conduction edge, three of 13 from there to 0.7, and seven of nine at +1 within 0.6, but none of 13 deeper forms. With electrons kept at the defect, 39 levels moved by 0.05 eV (root mean square; 4% of that gap), and 81 formation energies by 0.06, but 20 others, in which more than five atoms move over 0.5 Å, by 0.18 (15%). At the same structures, 16 r²SCAN levels differed in VASP by 0.04 eV, and 40 formation energies by 0.07 (root mean squares; 3 and 5% of the gap). From each method's conduction edge, 29 levels lay on average 0.57 eV higher in r²SCAN than in the RPA with G₀W₀'s edge, and 0.40 higher in HSE06 (19 and 14% of G₀W₀'s gap). DD-PBE0's and HISS's differed from the RPA's by 2 and 5% of it (root mean squares), though their gaps are 17% wider. Those tests were made before starts that rearrange the film were added at −1. With about twice the starts, that form's energy then stayed within 0.05 eV at 11 of 16 sites, fell at two, by up to 0.7 eV (about half of r²SCAN's gap), and rose at three, by up to 0.5. In cells eight times as large, 20 forms with two electrons trapped beside one H were relaxed again too. Five of the nine whose filled level lay over r²SCAN's conduction edge or within 0.3 eV of it gave them to the band, but none of 11 deeper ones. With their electrons kept, their levels moved by 0.05 eV (root mean square; 3% of r²SCAN's gap). ", "lab_check": "We found no measured thermodynamic level or formation energy of this defect in an amorphous film, so those and their trends with composition are unchecked. In crystalline ZnO, r²SCAN makes H on an O site a shallow donor, as is observed. Five of hydrogen's harmonic wavenumbers in crystalline ZnO and In₂O₃ were 5.3% from measured ones in r²SCAN (root mean square, with the stretches' anharmonicity taken out), which just misses our bar of 5%. This defect's two were 8% low and 5% high. HSE06's gap of amorphous InGaZnO₄ is 21% under measured ones, and DD-PBE0's and HISS's are 8 to 9% over.", "cell": {"atoms": "In12 Ga60 O108", "side_Å": 12.94, "film's_density_g/cm³": 5.5}, "site": "cell 7, site 80 (Ga3), an O that was chosen at random, apart from its cell's others", "that_O_in_the_perfect_film": {"its_metals_(and_how_many_O_each_has)": "Ga at 1.85 Å (4 O), Ga at 1.89 Å (5 O), Ga at 1.95 Å (5 O)", "Bader_charge_e": -1.32, "electron's_potential_energy_over_the_mean_at_O_eV": 0.39, "atoms_within_3.5_Å_xyz": "O 0.00 0.00 0.00; Ga -1.79 -0.08 -0.44; Ga 1.33 -0.84 1.04; Ga 0.13 1.78 -0.79; O -1.36 1.02 -1.98; O 0.44 -0.21 2.70; O 2.29 -1.43 -0.62; O -0.63 2.72 0.67; O 1.80 1.68 -1.52; O 1.79 2.14 0.99; O -0.02 -1.28 -2.72; O -2.74 1.01 0.75; O -2.57 -1.70 -0.61; Ga 1.75 -1.36 -2.34; Ga 0.42 2.48 2.28; O 1.60 -2.58 1.67"}, "cell's_gap_eV": {"r²SCAN": 2.04, "HSE06": 3.14, "DD-PBE0": 4.32, "HISS": 4.13, "HSE06, relaxed": 3.17}, "calculated_static_permittivity_in_the_correction": 11.8, "charges": [{"charge": "+1", "starting_structures": "26", "hydrogen_is": "H on metal", "hydrogen": [{"nearest_O_Å": 2.658, "its_metals": "Ga at 1.67 Å (3 O), Ga at 1.75 Å (3 O)", "Bader_charge_e": -0.45}], "from_the_chosen_site_Å": 1.08, "film's_change": {"furthest_move": "Ga by 1.84 Å", "move_over_0.5_Å": "2 Ga, 3 O and 1 In", "bonds_broken": "7 Ga–O", "bonds_made": "1 In–O and 5 Ga–O"}, "atoms_within_3.5_Å_xyz": "H 0.00 0.00 0.00; Ga 0.37 -0.77 1.44; Ga -1.40 0.69 -0.78; O -2.21 -0.86 -1.19; O 0.53 0.68 2.55; O -0.65 1.72 -2.15; O -2.29 1.80 0.36; O -0.93 -1.86 2.14; O 1.86 -1.83 1.49; Ga 0.56 2.92 -1.31; O 0.56 -0.42 -3.18; O -0.21 3.38 0.29", "H's_wavenumbers_cm⁻¹": [1662, 889, 666], "formation_energy_eV": {"r²SCAN": 3.49, "HSE06": 3.56, "DD-PBE0": 4.07, "HISS": 4.05, "HSE06, relaxed": 3.54}, "of_which_the_images'_correction_in_r²SCAN_eV": 0.13, "a_lower_form_one_hop_away": {"hop": "from H on metal to a hydroxyl", "barrier_in_r²SCAN_eV": 1.46, "formation_energy_eV": {"r²SCAN": 3.03, "HSE06": 2.97, "DD-PBE0": 3.47, "HISS": 3.4, "HSE06, relaxed": 3.0}}, "to_add_for_a_free_energy_eV": {"note": "Those two gases can't be in equilibrium together. In H₂, water sets a far lower potential for O, which wasn't calculated."}}, {"charge": "0", "starting_structures": "11, of which 6 gave electrons to the conduction band", "hydrogen_is": "H on metal", "hydrogen": [{"nearest_O_Å": 2.597, "its_metals": "Ga at 1.58 Å (2 O)", "Bader_charge_e": -0.41}], "trapped_electrons": {"of_the_highest_filled_level": "In with 4 O has 22% (and gains 0.29 e), Ga with 2 O has 20% (and gains 0.50 e)", "closest_of_those_metals": "In–Ga at 3.11 Å, against 4.38 in the perfect film"}, "from_the_chosen_site_Å": 0.29, "film's_change": {"furthest_move": "Ga by 0.91 Å", "move_over_0.5_Å": "1 Ga", "bonds_broken": "1 Ga–O"}, "trapped_electrons'_Kohn–Sham_level_eV": {"r²SCAN": -0.22, "HSE06": -0.76, "DD-PBE0": -1.79, "HISS": -1.31, "HSE06, relaxed": -0.87}, "formation_energy_eV": {"r²SCAN": 4.93, "HSE06": 4.84, "DD-PBE0": 4.91, "HISS": 5.17, "HSE06, relaxed": 4.85}}, {"charge": "−1", "starting_structures": "63, of which 28 gave electrons to the conduction band and 6 went to another place or bonding", "hydrogen_is": "H on metal", "hydrogen": [{"nearest_O_Å": 2.552, "its_metals": "Ga at 1.69 Å (2 O), In at 1.92 Å (4 O)", "Bader_charge_e": -0.45}], "trapped_electrons": {"of_the_highest_filled_level": "Ga with 2 O has 21% (and gains 0.78 e), Ga with 3 O has 17% (and gains 0.59 e)", "closest_of_those_metals": "Ga–Ga at 2.47 Å, against 2.70 in the perfect film"}, "from_the_chosen_site_Å": 2.8, "film's_change": {"furthest_move": "O by 1.01 Å", "move_over_0.5_Å": "2 O and 2 Ga", "bonds_broken": "2 Ga–O", "bonds_made": "1 In–O"}, "atoms_within_3.5_Å_xyz": "H 0.00 0.00 0.00; Ga 0.18 0.63 -1.56; In 0.58 0.78 1.66; O -0.98 2.09 -1.08; O 2.41 0.84 0.53; O -0.77 -0.72 -2.42; O 1.17 -2.19 1.19; O -2.83 0.14 -0.35; O -0.70 -0.38 2.77; O 0.77 2.89 1.42; In -2.48 -1.59 -1.53; Ga 3.40 -0.01 -0.76", "H's_wavenumbers_cm⁻¹": [1538, 1015, 670], "trapped_electrons'_Kohn–Sham_level_eV": {"r²SCAN": -1.19, "HSE06": -1.92, "DD-PBE0": -2.98, "HISS": -2.58, "HSE06, relaxed": -1.91}, "formation_energy_eV": {"r²SCAN": 4.75, "HSE06": 4.47, "DD-PBE0": 4.07, "HISS": 4.49, "HSE06, relaxed": 4.44}, "of_which_the_images'_correction_in_r²SCAN_eV": 0.09, "to_add_for_a_free_energy_eV": {"for its H, against 0.05 bar of H₂": {"100 °C": 0.32}, "note": "Those two gases can't be in equilibrium together. In H₂, water sets a far lower potential for O, which wasn't calculated."}}], "level_(+1/−1)_from_the_conduction_edge_eV": {"r²SCAN": 0.63, "HSE06": 0.45, "DD-PBE0": 0.0, "HISS": 0.22, "HSE06, relaxed": 0.45}, "that_level_with_the_lower_forms_one_hop_away_eV": {"r²SCAN": 0.86, "HSE06": 0.75, "DD-PBE0": 0.3, "HISS": 0.55, "HSE06, relaxed": 0.72}, "stable_charge_at_the_conduction_edge,_before_any_hop": {"r²SCAN": "+1", "HSE06": "+1", "DD-PBE0": "+1", "HISS": "+1", "HSE06, relaxed": "+1"}, "those_methods_agree_on_it": true, "formation_energy_of_this_site's_vacancy_with_no_H,_before_any_settling_elsewhere,_by_charge_eV": {"+2": {"r²SCAN": 4.09, "HSE06": 4.41, "DD-PBE0": 5.49, "HISS": 5.55, "HSE06, relaxed": 4.47}, "0": {"r²SCAN": 3.46, "HSE06": 3.18, "DD-PBE0": 3.17, "HISS": 3.17, "HSE06, relaxed": 3.18}}, "energy_of_filling_it_from_H₂,_for_each_H,_with_electrons_at_the_conduction_edge_eV": {"from charge 0 to +1": {"r²SCAN": 0.03, "HSE06": 0.38, "DD-PBE0": 0.9, "HISS": 0.87, "HSE06, relaxed": 0.36}, "from charge +2 to +1": {"r²SCAN": -0.6, "HSE06": -0.85, "DD-PBE0": -1.42, "HISS": -1.5, "HSE06, relaxed": -0.93}}, "notes": ["At charge +1, the film doesn't go back once the defect is undone, but in r²SCAN stays 0.27 eV over where it began.", "At charge 0, in r²SCAN, the highest filled level lies over the conduction edge or within 0.6 eV of it, so in a larger cell the band may take its electrons.", "At charge 0, the program warns of unconfirmed_state in HSE06, DD-PBE0, HISS and relaxed HSE06."], "note_on_the_runs": "A run of rough relaxations has up to four, with the time of all and the steps of the longest.", "run_times": ["rough r²SCAN relaxations of a search, in our DFT code, 53 runs (180 atoms): 84 to 2,978 s each on 4 vCPUs (AMD EPYC, AMD EPYC 9755, Intel Xeon).", "relaxations with a learned potential, and not DFT, 2 runs (180 atoms): 4 to 7 s each on one shared H100.", "r²SCAN relaxation and single point, in our DFT code, 4 runs (180 atoms): 172 to 1,663 s each on 8 vCPUs (AMD EPYC, AMD EPYC 9755, Intel Xeon).", "single points in HSE06, DD-PBE0, HISS, with the search for lower states, in our DFT code, 3 runs (180 atoms): 39 to 206 s each on one H100.", "HSE06 relaxation and single point, in our DFT code, 3 runs (180 atoms): 23 to 96 s each on one H100.", "r²SCAN force constants by finite differences, in our DFT code, 3 runs (180 atoms): 212 to 356 s each on 8 vCPUs (AMD EPYC, AMD EPYC 9755).", "the molecule O₂ in each method, in our DFT code (2 atoms): 52 s on one H200.", "the molecule H₂ in each method, in our DFT code (2 atoms): 52 s on one H200.", "rough r²SCAN relaxations of a search, in our DFT code (180 atoms): 9 s on one H200.", "r²SCAN relaxation and single point, in our DFT code (180 atoms): 15 s on one H200.", "single points in HSE06, DD-PBE0, HISS, with the search for lower states, in our DFT code (180 atoms): 36 s on one H200.", "HSE06 relaxation and single point, in our DFT code (180 atoms): 20 s on one H200.", "single points in r²SCAN, HSE06, DD-PBE0, HISS, with the search for lower states, in our DFT code (180 atoms): 120 s on one H200.", "single points in HSE06, with the search for lower states, in our DFT code (180 atoms): 35 s on one H200."]}